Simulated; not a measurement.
{"formula": "HgRhF6", "space_group": "R-3", "property": "band gap and magnetic moments under pressure", "method": {"name": "r²SCAN, from cells of slightly less and more volume with the shape and atoms relaxed, at 0 K", "program": "dft", "known_error": "In our tests of r²SCAN on nine mostly stiff crystals without moments, the gap's dE/d ln V was on average 1.0 eV from the measured one and its dE/dP 7 meV per GPa, though a soft crystal's error per GPa can be many times that, and those tests say nothing of a magnet's slopes."}, "notes": ["The slopes leave out spin–orbit coupling, which can change them.", "The remaining notes are on the crystal's structure and ground state.", "The magnetic orders were compared without spin–orbit coupling, which is strong on Rh, and can change which is lowest.", "r²SCAN can choose the wrong magnetic order, or give one to a crystal that really has none."], "caution": "Some of these results are doubtful; see the notes after them.", "values": {"gap_slope_with_pressure_meV_per_GPa": null, "gap_slope_with_log_volume_eV": null, "least_direct_gap_slope_with_log_volume_eV": null, "log_moment_slope_with_log_volume": null, "hydrostatic_bulk_modulus_GPa": null}, "structure": {"cell": {"a": 5.146, "c": 14.646}, "sites": [["Hg", "3a", 0, 0, 0], ["Rh", "3b", 0, 0, 0.5], ["F", "18f", 0.0202, 0.3784, 0.0899]], "relaxed_in": "r²SCAN", "starting_structure": "a calculated one from the Materials Project"}, "ground_state": {"method": "r²SCAN", "program": "dft", "energy_above_hull_meV_per_atom": 0, "band_gap_eV": 0.37, "band_gap_with_spin_orbit_eV": 0.32, "magnetic_order": "antiferromagnetic", "kind_of_order_is_decided_in_this_method": false}, "notes_on_the_results": {"notes": ["Under pressure the cell has a strain that costs next to nothing, so no slope is given.", "Its elastic constants didn't settle whether the structure is mechanically stable, and these results are for it with its symmetry kept.", "The remaining notes are on the crystal's structure and ground state.", "The magnetic order is undecided, since the lowest states are too close to rank with confidence.", "The gap depends on the order: in r²SCAN and on the same k-points, another state, with a net moment of 1.0 μB per formula unit, has a gap that is 0.10 eV narrower.", "Without a U, the gap in r²SCAN of a compound with moments on an open d shell can be several times too narrow."]}, "run_times": {"this_property": ["r²SCAN relaxation in a fixed cell, 7 runs (16 atoms, 196 k-points, spin-polarised): from 58 s (5 steps) to 2.5 min (12 steps) on 16 vCPUs (AMD EPYC), summing to 12 min."]}}